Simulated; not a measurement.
{"formula": "MnI2", "space_group": "P-3m1", "property": "relaxed structure and ground state", "method": {"name": "optB86b-vdW", "program": "VASP 6.6.1", "in_general": "The crystal is relaxed with density functional theory in VASP, a plane-wave PAW code, using optB86b-vdW, a nonlocal van der Waals functional, with spin. DFT starts from a learned potential's guess (PET-MAD or PET-OMat) where that lies near the starting structure, and from the starting structure too where the guess goes far. A few collinear magnetic orders are tried wherever a moment survives, and the relaxation keeps the starting symmetry unless such an order lowers it. All this is at 0 K, for perfectly ordered crystals, without zero-point energy, spin–orbit coupling or a Hubbard U. VASP gives the energies, forces and stresses, and our own optimiser moves the atoms and the cell, with the stress corrected for the finite cutoff.", "caveats": ["Spin–orbit coupling, which is left out, may narrow this gap. In our tests on 207 iodides, pooled over methods from PBE and r²SCAN to hybrids and G₀W₀, it took 0.2 eV off the gap in the median, and up to 0.5.", "This functional's exchange is a GGA's, which makes a magnetic insulator's gap far too narrow, or closes it. In our test rev-vdW-DF2 gave NiCl₂ 1.0 eV, where HSE06 gave 4.2."]}, "notes": ["This functional's exchange is a GGA's, which makes a magnetic insulator's gap far too narrow, or closes it. In our test rev-vdW-DF2 gave NiCl₂ 1.0 eV, where HSE06 gave 4.2."], "caution": "Some of these results are doubtful; see the notes after them.", "structure": {"cell": {"a": 4.095, "c": 6.765}, "sites": [["Mn", "1a", 0, 0, 0], ["I", "2d", "1/3", "2/3", 0.2444]], "relaxed_in": "optB86b-vdW", "starting_structure": "a calculated one from the Materials Project", "before_relaxation": {"space_group": "P-3m1", "cell": {"a": 4.169, "c": 7.146}, "sites": [["Mn", "1a", 0, 0, 0], ["I", "2d", "1/3", "2/3", 0.2309]]}}, "values": {"volume_Å3_per_atom": 32.76, "density_g_per_cm3": 5.22, "formation_energy_eV_per_atom": -0.422, "band_gap_eV": 1.43, "least_direct_gap_eV": 1.48, "magnetic_order": "antiferromagnetic", "net_spin_moment_μB_per_formula_unit": 0.0, "largest_atomic_spin_moment_μB": 4.39}, "measured": ["Measured at an unlisted temperature: a = 4.160 Å and c = 6.820 Å (Wyckoff, Crystal Structures, volume 1, 1963; COD 9009110). The relaxed volume is 3.9% smaller. Only the cell is compared, since that entry's coordinates are uncertain."], "notes_on_the_results": {"notes": ["Relaxed MnI₂: space group P-3m1, 3 atoms in the primitive cell, 32.76 Å³ per atom, 5.22 g/cm³", "Neighbours: Mn has 6 I at 2.89 Å [MnI₆ octahedron]. I has 3 Mn at 2.89 Å.", "The strongest bonds, judged by their lengths, form layers, and the shortest contact between those is I–I at 4.19 Å.", "Formation energy: −0.422 eV per atom, from antiferromagnetic γ-Mn (space group I4/mmm, not its usual form) and solid I₂ (space group Cmce).", "Magnetism: antiferromagnetic, with no net moment. Spins are opposed in 2/3 of the Mn–Mn pairs at 4.10 Å. The spins form (110) layers 2.0 Å apart, two up and two down. The moments within atomic spheres, whose radii are about 0.4 of each atom's shortest bond and so grow with it, are Mn ±4.39 μB.", "This is the lowest state found from six collinear starts. On the structure relaxed from parallel spins, rougher runs with fewer k-points give the states these energies in meV per Mn, by the share of Mn–Mn pairs that are opposed: this order (2/3 at 4.11 Å, none at 6.79 Å and 1/3 at 7.12 Å), −20; 2/3 at 4.11 Å, all at 6.79 Å and 1/3 at 7.12 Å, −19.9; 2/3 at 4.11 Å, none at 6.79 Å and 2/3 at 7.12 Å, −18.6; 2/3 at 4.11 Å, all at 6.79 Å and 2/3 at 7.12 Å, −17.2; parallel, 0. With each relaxed and with the full k-points, this state lies 21 meV per Mn below parallel spins. The list leaves out further states, from −5.6 up.", "By our own fit to the orders' energies, the Mn–Mn pairs at 4.11 Å favour opposed spins, yet this order has 1/3 of them parallel. So a non-collinear order, which this search leaves out, is likely to be lower.", "This order strains the crystal by up to 0.3% and shifts atoms by up to 0.02 Å, which is averaged out in the structure above.", "Band gap (optB86b-vdW): 1.43 eV, indirect. The least direct gap is 1.48 eV. That is in the zone of the magnetic cell, which is 4 times as large as the crystal's primitive cell and folds its bands. Spin–orbit coupling, which is left out, may narrow this gap. In our tests on 207 iodides, pooled over methods from PBE and r²SCAN to hybrids and G₀W₀, it took 0.2 eV off the gap in the median, and up to 0.5."]}, "run_times": {"this_calculation": ["VASP, optB86b-vdW single point, 10 runs (spin-polarised, light settings): from 12 s (3 atoms, 72 k-points) to 2.9 min (12 atoms, 48 k-points) on 16 vCPUs, summing to 9.1 min.", "The learned potential PET-OMat, finite-difference Hessian to precondition DFT's relaxation, 8 runs: from 7 s (3 atoms) to 9 s (6 atoms) on 4 vCPUs (Intel Xeon), summing to 66 s.", "VASP, optB86b-vdW relaxation, 8 runs (spin-polarised): from 47 s (3 atoms, 75 k-points, 3 steps) to 12 min (12 atoms, 72 k-points, 3 steps) on 16 vCPUs, summing to 34 min.", "VASP, optB86b-vdW single point with band energies (12 atoms, 72 k-points, bands at 255 k-points, spin-polarised): 21 min on 16 vCPUs (AMD EPYC).", "Together these used 17 vCPU-hours."]}}